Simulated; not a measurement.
{"formula": "CuGa2AsSe2", "space_group": "I-4m2", "property": "infrared spectrum", "method": {"name": "r²SCAN, from the harmonic vibrations at Γ and the Born charges", "program": "dft", "known_error": "In our tests of r²SCAN on 200 measured infrared and Raman lines of 41 crystals, half of the frequencies were within 1.6% and nine in ten within 7%, soft ones worst, but no intensity was compared with a measurement."}, "notes": ["By symmetry, the optical modes are 2A1, seen in Raman spectra alone; and 3B2 + 5E, seen in both Raman and infrared spectra.", "The lines are at their harmonic, transverse frequencies. Stability away from Γ wasn't calculated. Intensities are areas, averaged over directions and for a mole of the formula as it's written. A relative one has the largest as 100, and is null where symmetry forbids the line. Brackets give the direction of the field that is absorbed. Only the main shares of the kinetic energy are given. A line with no motion named may still stretch bonds.", "The remaining notes are on the crystal's structure and ground state.", "r²SCAN puts Cu's and Ag's filled d levels too high, so such a compound's gap is typically 0.6 to 1.1 eV too narrow, and can close."], "caution": "Some of these results are doubtful; see the notes after them.", "values": {"infrared_active_lines": 8, "strongest_line_cm-1": null}, "structure": {"cell": {"a": 3.963, "c": 16.922}, "sites": [["Cu", "2a", 0, 0, 0], ["Ga", "4e", 0, 0, 0.3338], ["As", "2c", 0, 0.5, 0.25], ["Se", "4f", 0, 0.5, 0.5803]], "relaxed_in": "r²SCAN", "starting_structure": "a calculated one, made by putting other elements into a structure from the Materials Project or the Crystallography Open Database and relaxing it with the learned potential PET-OMat"}, "ground_state": {"method": "r²SCAN", "program": "dft", "energy_above_hull_meV_per_atom": 12, "magnetic_order": "none"}, "notes_on_the_results": {"notes": ["In r²SCAN the least direct gap is only 0.19 eV, which is too small for us to rely on the response to a field. So the spectrum's numbers are only as calculated, and none but the number of lines counts as a value.", "The second strongest line, at 263 cm⁻¹, is 84% as strong as the strongest, so a small error could make them change places.", "The Born charges, as means over directions and each element's atoms, are 1.06 for Cu, 2.38 for Ga, −2.04 for As and −1.89 for Se.", "The highest longitudinal wave lies at 282 cm⁻¹."]}, "run_times": {"this_property": ["r²SCAN DFPT Γ-point phonons, permittivity and Born charges with their ground state (6 atoms, 400 k-points, 2,352-point non-uniform k-mesh for the field's response in a reduced basis): 21 min on 16 vCPUs (AMD EPYC)."]}}